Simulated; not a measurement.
{"formula": "AgCuIn2S4", "space_group": "I-4", "property": "vacancy", "of": {"defect": "In vacancy", "site": ["In", "2b", 0, 0, 0.5], "ends_as": "Cu on In's site beside a vacancy of Cu", "charge": 0}, "method": {"name": "r²SCAN supercell, relaxed in a fixed cell", "program": "dft", "known_error": "In 25 pure metals the vacancy's energy was 0.3 eV from the measured one on average and up to 1.1 eV off, and five vacancies other than O's in compounds with a gap were 0.2 to 1.1 eV too low; no alloy or metallic compound was checked, and of magnetic compounds only two oxides, whose O vacancies were 0.3 and 0.9 eV too high."}, "notes": ["It is in a supercell of 64 atoms that repeats every 11.3 Å.", "In the compound the chemical potential of In is at most its element's, and wherever it is lower, the vacancy costs less by as much.", "This functional tends to spread holes that may really be localised, with a distortion and a deep level, and no starting structure was made to localise a single one.", "Only the neutral defect was calculated, though in a crystal with a gap a charged one may cost less.", "An element's sites are numbered in the order in which the structure lists them.", "The remaining notes are on the crystal's structure and ground state.", "r²SCAN puts Cu's and Ag's filled d levels too high, so such a compound's gap is typically 0.6 to 1.1 eV too narrow, and can close."], "caution": "Some of these results are doubtful; see the notes after them.", "structure": {"cell": {"a": 5.671, "c": 11.362}, "sites": [["Ag", "2a", 0, 0, 0], ["Cu", "2c", 0, 0.5, 0.25], ["In", "2b", 0, 0, 0.5], ["In", "2d", 0, 0.5, 0.75], ["S", "8g", 0.2318, 0.2588, 0.3668]], "relaxed_in": "r²SCAN", "starting_structure": "a calculated one from the Materials Project"}, "values": {"formation_energy_with_its_atom_put_in_its_element_eV": 2.76, "the_same_with_no_atom_moved_eV": 4.28, "element_as": "tetragonal In (space group I4/mmm)", "change_of_net_moment_muB": null}, "ground_state": {"method": "r²SCAN", "program": "dft", "energy_above_hull_meV_per_atom": 6, "magnetic_order": "none"}, "notes_on_the_results": {"notes": ["Of the sites that DFT relaxed, the cheapest is In1.", "Relaxing moves the nearest atoms: 4 S by 0.19 Å inwards on average. One Cu atom moves into the empty site and leaves its own, so the defect is an antisite beside a vacancy of Cu. The distances that shorten by 0.4 Å or more, to under 3.6 Å, are 1 Cu–S from 6.19 to 2.30 Å, 1 Cu–S from 4.84 to 2.31 Å and 1 Cu–S from 4.69 to 2.31 Å.", "It has a moment of 1.95 μB. This cell's electrons don't divide between the spins in whole numbers, as a lone defect's would, so its moment is unsure. The crystal's gap in r²SCAN is 0.44 eV, and the vacancy leaves 3.0 holes in the valence band or near it. Electrons or holes crowd the band of so small a cell, and an estimate of that, 0.35 eV, has been taken off the energy. Even so, the vacancy's energy can lie 0.5 eV from a lone one's.", "A learned potential (PET-OMat) gave DFT its first guesses. It also pushed the atoms around this vacancy to look for other minima, and the lowest that it reached in that way led DFT to a higher form. Six further starting structures for DFT had a new bond between two of the vacancy's anions, or one anion moved into the empty site. Those gave no clearly lower form. The potential also relaxed nearby atoms of other elements into the empty site. Only its lowest result was a further starting structure for DFT, with one Cu moved in from 4.0 Å away. That led to the lowest form. No run began with a new bond between the anions around the site that the Cu left, which might lower the form with the moved Cu. A form with the site still empty could persist behind a barrier, which wasn't calculated. Such a starting structure might lower another site too. Such a search can miss a still lower form. Also relaxed: In1 from its first guess, 0.86 eV higher (its largest move is S's 0.20 Å); In2 from its first guess, 0.88 eV higher (its largest move is In's 0.17 Å); In1 from a pushed guess, 1.38 eV higher (its largest move is S's 0.89 Å and its shortest new contact is S–S at 2.18 Å); In2 from a pushed guess, 1.42 eV higher; In1 from a starting structure with bonded anions, 1.82 eV higher; In2 from a starting structure with an anion in the empty site, 2.30 eV higher. Part of that comparison is only on the relaxation's coarser k-points."]}, "run_times": {"this_property": ["The learned potential PET-OMat, relaxations of a supercell with a vacancy (63 atoms, 2 defect positions): 36 s on 16 vCPUs (AMD EPYC).", "r²SCAN relaxation in a fixed cell, 18 runs (63 atoms, 9 k-points): from 20 s (spin-polarised, 2 steps) to 2.5 min (spin-polarised, 5 steps) on 16 vCPUs, summing to 23 min.", "r²SCAN single point, 23 runs (63 atoms, spin-polarised): from 20 s to 1.8 min (both of those: 9 k-points) on 16 vCPUs, summing to 21 min.", "r²SCAN single point (8 atoms, 72 k-points): 7 s on 4 vCPUs (Intel Xeon).", "r²SCAN relaxation in a fixed cell, 3 runs (9 k-points): from 52 s (64 atoms, 5 steps) to 2.8 min (63 atoms, spin-polarised, 5 steps) on 16 vCPUs (Intel Xeon), summing to 5.6 min.", "r²SCAN single point, 5 runs (63 atoms, 9 k-points, spin-polarised): 3.6 to 15 min each on 4 vCPUs (Intel Xeon), summing to 46 min.", "r²SCAN single point (63 atoms, 32 k-points, spin-polarised): 3.1 min on 16 vCPUs (Intel Xeon).", "Together these used 17 vCPU-hours.", "Its runs, timed or not, include those on the perfect crystal, but not any shared ones behind its element's energy.", "Besides those, the learned potential PET-OMat, relaxations with an atom of another element moved into the empty site: 7 min on 16 vCPUs (AMD EPYC), for 64 vacancies at once."]}}